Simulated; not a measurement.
{"formula": "Na4RuH6", "space_group": "R-3c", "property": "infrared spectrum", "method": {"name": "r²SCAN, from the harmonic vibrations at Γ and the Born charges", "program": "dft", "known_error": "In our tests of r²SCAN on 200 measured infrared and Raman lines of 41 crystals, half of the frequencies were within 1.6% and nine in ten within 7%, soft ones worst, but no intensity was compared with a measurement."}, "notes": ["By symmetry, the optical modes are 4A1g + 10Eg, seen in Raman spectra alone; 6A2u + 11Eu, seen in infrared spectra alone; and 5A1u + 6A2g, seen in neither.", "Only a few kinds of bond are examined in naming a mode's motion, so it may also stretch others.", "The lines are at their harmonic, transverse frequencies. Stability away from Γ wasn't calculated. Intensities are areas, averaged over directions and for a mole of the formula as it's written. A relative one has the largest as 100, and is null where symmetry forbids the line. Brackets give the direction of the field that is absorbed. Only the main shares of the kinetic energy are given.", "The remaining notes are on the crystal's structure and ground state.", "The gap in r²SCAN is typically 20 to 30% too narrow, by our tests."], "caution": "Some of these results are doubtful; see the notes after them.", "values": {"infrared_active_lines": 17, "strongest_line_cm-1": 1286, "its_intensity_km_per_mol": 3841, "total_intensity_km_per_mol": 10647, "highest_polar_longitudinal_frequency_cm-1": 1441, "lines": [{"frequency_cm-1": 80, "symmetry": "Eg", "relative_intensity": null, "raman_active": true, "kinetic_energy": "Na 98%"}, {"frequency_cm-1": 102, "symmetry": "A1g", "relative_intensity": null, "raman_active": true, "kinetic_energy": "Na 99%"}, {"frequency_cm-1": 103, "symmetry": "Eu (⊥ c)", "relative_intensity": 0, "raman_active": false, "kinetic_energy": "Na 89%"}, {"frequency_cm-1": 122, "symmetry": "A2u (∥ c)", "relative_intensity": 5, "raman_active": false, "kinetic_energy": "Na 71%, Ru 29%"}, {"frequency_cm-1": 122, "symmetry": "A2g", "relative_intensity": null, "raman_active": false, "kinetic_energy": "Na 100%"}, {"frequency_cm-1": 123, "symmetry": "Eu (⊥ c)", "relative_intensity": 8, "raman_active": false, "kinetic_energy": "Na 71%, Ru 28%"}, {"frequency_cm-1": 126, "symmetry": "Eg", "relative_intensity": null, "raman_active": true, "kinetic_energy": "Na 100%"}, {"frequency_cm-1": 153, "symmetry": "A1u", "relative_intensity": null, "raman_active": false, "kinetic_energy": "Na 56%, Ru 42%"}, {"frequency_cm-1": 154, "symmetry": "Eu (⊥ c)", "relative_intensity": 2, "raman_active": false, "kinetic_energy": "Ru 86%", "motion": "shifts RuH₆ groups"}, {"frequency_cm-1": 176, "symmetry": "Eu (⊥ c)", "relative_intensity": 0, "raman_active": false, "kinetic_energy": "Na 99%"}, {"frequency_cm-1": 176, "symmetry": "A1u", "relative_intensity": null, "raman_active": false, "kinetic_energy": "Ru 54%, Na 44%", "motion": "shifts RuH₆ groups"}, {"frequency_cm-1": 199, "symmetry": "A2u (∥ c)", "relative_intensity": 0, "raman_active": false, "kinetic_energy": "Na 99%"}, {"frequency_cm-1": 206, "symmetry": "Eg", "relative_intensity": null, "raman_active": true, "kinetic_energy": "Na 100%"}, {"frequency_cm-1": 211, "symmetry": "Eg", "relative_intensity": null, "raman_active": true, "kinetic_energy": "Na 100%"}, {"frequency_cm-1": 221, "symmetry": "A2g", "relative_intensity": null, "raman_active": false, "kinetic_energy": "Na 99%"}, {"frequency_cm-1": 234, "symmetry": "Eu (⊥ c)", "relative_intensity": 8, "raman_active": false, "kinetic_energy": "Na 84%, Ru 16%"}, {"frequency_cm-1": 282, "symmetry": "A2g", "relative_intensity": null, "raman_active": false, "kinetic_energy": "Na 99%"}, {"frequency_cm-1": 297, "symmetry": "A2u (∥ c)", "relative_intensity": 4, "raman_active": false, "kinetic_energy": "Na 83%, Ru 16%"}, {"frequency_cm-1": 488, "symmetry": "A2g", "relative_intensity": null, "raman_active": false, "kinetic_energy": "H 99%", "motion": "turns RuH₆ groups"}, {"frequency_cm-1": 505, "symmetry": "A1g", "relative_intensity": null, "raman_active": true, "kinetic_energy": "H 99%", "motion": "turns RuH₆ groups"}, {"frequency_cm-1": 572, "symmetry": "Eg", "relative_intensity": null, "raman_active": true, "kinetic_energy": "H 100%", "motion": "turns RuH₆ groups"}, {"frequency_cm-1": 575, "symmetry": "Eg", "relative_intensity": null, "raman_active": true, "kinetic_energy": "H 98%", "motion": "turns RuH₆ groups"}, {"frequency_cm-1": 729, "symmetry": "A2u (∥ c)", "relative_intensity": 0, "raman_active": false, "kinetic_energy": "H 100%", "motion": "bends RuH₆ groups"}, {"frequency_cm-1": 734, "symmetry": "A1u", "relative_intensity": null, "raman_active": false, "kinetic_energy": "H 100%", "motion": "bends RuH₆ groups"}, {"frequency_cm-1": 743, "symmetry": "Eu (⊥ c)", "relative_intensity": 0, "raman_active": false, "kinetic_energy": "H 99%", "motion": "bends RuH₆ groups"}, {"frequency_cm-1": 750, "symmetry": "Eu (⊥ c)", "relative_intensity": 1, "raman_active": false, "kinetic_energy": "H 99%", "motion": "bends RuH₆ groups"}, {"frequency_cm-1": 813, "symmetry": "Eg", "relative_intensity": null, "raman_active": true, "kinetic_energy": "H 100%", "motion": "bends RuH₆ groups"}, {"frequency_cm-1": 819, "symmetry": "Eu (⊥ c)", "relative_intensity": 0, "raman_active": false, "kinetic_energy": "H 99%", "motion": "bends RuH₆ groups"}, {"frequency_cm-1": 821, "symmetry": "Eg", "relative_intensity": null, "raman_active": true, "kinetic_energy": "H 99%", "motion": "bends RuH₆ groups"}, {"frequency_cm-1": 824, "symmetry": "Eu (⊥ c)", "relative_intensity": 2, "raman_active": false, "kinetic_energy": "H 99%", "motion": "bends RuH₆ groups"}, {"frequency_cm-1": 839, "symmetry": "A1u", "relative_intensity": null, "raman_active": false, "kinetic_energy": "H 98%", "motion": "bends RuH₆ groups"}, {"frequency_cm-1": 841, "symmetry": "A2u (∥ c)", "relative_intensity": 0, "raman_active": false, "kinetic_energy": "H 98%", "motion": "bends RuH₆ groups"}, {"frequency_cm-1": 859, "symmetry": "A2g", "relative_intensity": null, "raman_active": false, "kinetic_energy": "H 99%", "motion": "bends RuH₆ groups"}, {"frequency_cm-1": 861, "symmetry": "A1g", "relative_intensity": null, "raman_active": true, "kinetic_energy": "H 100%", "motion": "bends RuH₆ groups"}, {"frequency_cm-1": 1283, "symmetry": "A2u (∥ c)", "relative_intensity": 86, "raman_active": false, "kinetic_energy": "H 98%", "motion": "stretches Ru–H antisymmetrically"}, {"frequency_cm-1": 1286, "symmetry": "Eu (⊥ c)", "relative_intensity": 100, "raman_active": false, "kinetic_energy": "H 97%", "motion": "stretches Ru–H antisymmetrically"}, {"frequency_cm-1": 1345, "symmetry": "A1u", "relative_intensity": null, "raman_active": false, "kinetic_energy": "H 98%", "motion": "stretches Ru–H antisymmetrically"}, {"frequency_cm-1": 1349, "symmetry": "Eu (⊥ c)", "relative_intensity": 58, "raman_active": false, "kinetic_energy": "H 98%", "motion": "stretches Ru–H antisymmetrically"}, {"frequency_cm-1": 1638, "symmetry": "Eg", "relative_intensity": null, "raman_active": true, "kinetic_energy": "H 100%", "motion": "stretches Ru–H antisymmetrically"}, {"frequency_cm-1": 1659, "symmetry": "Eg", "relative_intensity": null, "raman_active": true, "kinetic_energy": "H 100%", "motion": "stretches Ru–H antisymmetrically"}, {"frequency_cm-1": 1670, "symmetry": "A2g", "relative_intensity": null, "raman_active": false, "kinetic_energy": "H 100%", "motion": "stretches Ru–H symmetrically"}, {"frequency_cm-1": 1677, "symmetry": "A1g", "relative_intensity": null, "raman_active": true, "kinetic_energy": "H 100%", "motion": "stretches Ru–H symmetrically"}]}, "structure": {"cell": {"a": 9.044, "c": 11.267}, "sites": [["Na", "6a", 0, 0, 0.25], ["Na", "18e", 0.3803, 0, 0.25], ["Ru", "6b", 0, 0, 0], ["H", "36f", 0.0307, 0.1705, 0.4115]], "relaxed_in": "r²SCAN", "starting_structure": "a calculated one from the Materials Project"}, "ground_state": {"method": "r²SCAN", "program": "dft", "energy_above_hull_meV_per_atom": 0, "magnetic_order": "none"}, "notes_on_the_results": {"notes": ["The second strongest line, at 1283 cm⁻¹, is 86% as strong as the strongest, so a small error could make them change places.", "The Born charges, as means over directions and each element's atoms, are 1.02 for Na, −1.60 for Ru and −0.41 for H. A line's dipole needn't follow from the mean Born charges, since their principal values run from −1.31 to 0.05 for H."]}, "run_times": {"this_property": ["r²SCAN DFPT Γ-point phonons, permittivity and Born charges with their ground state (22 atoms, 54 k-points, further k-points of its own for the field's response): 31 s on 16 vCPUs (AMD EPYC)."]}}